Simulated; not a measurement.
{"material": "amorphous SiO₂/largely crystalline HfO₂ with an oxide layer of 75% B and 25% Sm", "family": "dipole layers between amorphous silica and largely crystalline hafnia", "design": {"dopant": "Sm", "codopant": "B", "share": 75}, "added_cations_1e14_per_cm2": {"B": 5.44, "Sm": 1.81}, "method": "Learned potentials made this structure. NEP89 quenched the two films, and PET-MAD relaxed them, and then, with every mass set to 25 u, melted the middle of the stack at 5000 K, held it at 3200 K for 4.5 ps, cooled it to 1400 K in 9 ps and then to 100 K, and relaxed it. r²SCAN in our DFT code at 500 eV (PAW, Γ point, dipole correction) then relaxed it for up to 12 steps, towards 0.12 eV/Å. Atoms tagged 0 stayed where the potentials put them, and those tagged 2 moved as one body. The undoped stacks' and crystalline oxides' values were calculated beforehand in our DFT code, with the same PAW files. A threshold shift is the vacuum step of a blank, which is the same stack with a layer of HfO₂, less this stack's. The learned potential is poor for open 4f shells, so it melted Y in place of Sm, and only the DFT relaxation tells the two apart. There Sm is trivalent, with its 4f electrons held in the core, so their levels are left out of the gap.", "check_against_measurements": "This method missed its check: for six elements, differences between mean shifts were 0.32 V off, where 0.25 was allowed and predicting no change gives 0.44. That supports a large change's direction, and not its size. The other quantities are unchecked. No measured shift was compared for B. No measured shift was compared for Sm.", "limits": "There is no silicon channel, gate metal or fixed charge, and the layer was put at the interface by hand. The potentials have no explicit long-range electrostatics. PET-MAD's energies favour large dipoles more than r²SCAN's do, so it probably exaggerates differences between layers. The slab's free faces can set its gap. The melt's height is fixed by an assumed volume for each oxide, which the added thickness mostly repeats.", "note": "This is one small glass. Its step scatters from glass to glass by 0.6 to 1.2 V, depending on the layer, so only the mean of many is a prediction. A state's shares are as our DFT code divides it among the atoms, and another division would give other shares.", "caution": "Some of these results are doubtful; see the notes after them.", "zero_of_the_shifts": "The blank only adds HfO₂ to HfO₂, which should shift nothing, yet its vacuum step lies 0.26 ± 0.05 V from that of the stack with no layer, for an unknown cause. So the zero of these shifts is unsure by about that much, and those from the blank were mostly more negative than the measured ones. This layer's mean shift is negative from the blank and positive from the stack with no layer, so the calculation doesn't show which way it moves a threshold.", "threshold_shift_of_all_cells_V": {"mean": -0.208, "standard_error": 0.078, "cells": 127, "mean_from_the_stack_with_no_layer": 0.052}, "r2SCAN": {"vacuum_step_hafnia_less_silica_eV": 0.28, "slab_gap_eV": 4.019, "highest_filled_state_shares": {"O": 0.95, "Si": 0.0, "Hf": 0.04, "B": 0.0, "Sm": 0.0}, "lowest_empty_state_shares": {"O": 0.68, "Si": 0.3, "Hf": 0.0, "B": 0.0, "Sm": 0.01}, "threshold_shift_V": -1.969, "largest_force_left_eV_per_angstrom": 0.394, "dopants": {"B": {"effective_coordination_number": 2.96, "oxygen_bond_angstrom": 1.37, "share_of_its_oxygens_on_Si": 0.31, "share_of_its_oxygens_on_Hf": 0.56}, "Sm": {"effective_coordination_number": 6.17, "oxygen_bond_angstrom": 2.367, "share_of_its_oxygens_on_Si": 0.69, "share_of_its_oxygens_on_Hf": 0.31}}, "Si_O_Si_bridges": 41, "oxygens_on_one_Si": 13, "O_O_bonds": 0}, "structure_from_the_learned_potentials": {"cell_angstrom": [10.5, 10.5, 29.0], "elements": "O O O O O O O O O Si O O Si Si O Si Si Si O O O O O O O Si O O O O O Si O O O O O O O O O O Si Si Si O Si O O O Si O O O Si Si O O Si Si Si O Si O Si Si O O Si O Si Si O Hf O O O O O O O Hf Hf O O O Hf Hf O Hf O O O Hf Hf O Hf O O O Hf O O O O O O Hf O O O O Hf O O Hf O Hf Hf O O O O Hf O Hf O O O O O Hf O Hf Hf O Hf Hf O Hf O Hf O O O O O O B O Sm B O Sm O B O O O O B B B O", "tags": "10010001001010111010110111011000110111100011001000000010111011111011000022212112122111212112221111111212121121222111112212211211122222122122212211111111111111111111", "positions_angstrom": [[2.69, 1.265, 12.586], [7.977, 2.748, 6.998], [0.426, 9.484, 7.58], [1.062, 5.766, 12.909], [2.584, 2.646, 5.87], [4.185, 0.449, 6.332], [9.515, 9.741, 5.394], [1.794, 5.627, 10.17], [2.039, 4.202, 7.897], [7.746, 1.691, 8.194], [0.412, 9.87, 12.511], [6.371, 1.012, 7.737], [2.246, 0.362, 9.392], [0.568, 9.525, 5.954], [6.122, 4.962, 13.268], [5.351, 5.198, 9.786], [2.17, 5.362, 11.751], [9.56, 9.828, 8.368], [6.351, 0.621, 11.46], [1.297, 8.131, 5.456], [8.685, 6.392, 10.083], [4.792, 8.91, 10.791], [8.597, 4.931, 5.756], [9.749, 7.568, 12.21], [7.575, 2.215, 9.685], [3.05, 2.719, 13.082], [0.085, 3.268, 6.368], [7.433, 8.44, 11.199], [5.856, 6.56, 10.482], [8.351, 9.051, 7.613], [9.152, 0.88, 8.198], [5.559, 10.349, 6.99], [4.749, 2.672, 13.01], [3.464, 6.284, 12.099], [2.138, 6.81, 7.632], [0.881, 0.625, 10.181], [9.618, 9.243, 10.011], [7.274, 2.965, 12.115], [2.483, 3.816, 12.031], [9.245, 4.48, 8.34], [2.243, 1.184, 8.023], [7.773, 6.522, 7.708], [8.883, 7.759, 10.936], [4.006, 7.145, 13.391], [9.147, 3.828, 6.832], [1.614, 5.299, 5.574], [5.842, 3.68, 12.335], [8.038, 7.598, 5.371], [1.598, 0.23, 5.621], [6.657, 4.666, 8.967], [1.607, 3.85, 6.378], [4.051, 5.562, 8.89], [10.165, 6.702, 6.736], [6.602, 9.758, 5.85], [7.541, 1.627, 11.204], [1.216, 6.734, 6.297], [2.738, 3.085, 14.637], [2.916, 8.246, 13.746], [4.206, 9.573, 9.461], [2.69, 1.112, 6.453], [5.94, 7.884, 11.347], [3.784, 0.601, 10.028], [10.29, 0.008, 11.237], [2.633, 9.258, 9.143], [9.416, 3.554, 15.404], [8.066, 5.465, 8.888], [5.113, 4.106, 10.94], [9.04, 0.99, 11.453], [8.619, 6.443, 6.335], [5.19, 9.317, 8.222], [2.451, 5.576, 8.645], [8.099, 9.102, 6.001], [5.571, 3.983, 21.812], [4.102, 7.484, 23.199], [2.806, 2.237, 23.574], [1.587, 7.404, 17.716], [5.248, 9.233, 23.625], [7.326, 5.712, 19.974], [9.482, 2.225, 19.719], [8.101, 3.985, 21.622], [6.672, 7.801, 18.011], [6.688, 5.733, 22.103], [1.437, 2.236, 22.099], [6.946, 2.242, 19.997], [9.319, 9.14, 19.587], [4.092, 3.439, 17.838], [1.439, 9.235, 22.097], [0.174, 8.938, 18.119], [10.5, 2.233, 23.626], [2.842, 0.411, 19.464], [9.557, 7.114, 18.137], [2.807, 9.238, 23.572], [2.805, 5.739, 23.573], [4.102, 0.483, 23.202], [0.487, 2.411, 18.326], [3.799, 5.67, 18.652], [0.409, 5.72, 17.336], [5.304, 9.725, 16.396], [1.99, 4.367, 17.666], [4.561, 6.178, 14.586], [5.642, 9.448, 18.35], [2.852, 7.485, 21.615], [1.52, 9.286, 19.694], [5.246, 5.733, 23.624], [8.44, 7.311, 15.372], [8.056, 5.736, 23.578], [4.689, 0.866, 18.913], [7.191, 0.852, 15.742], [0.321, 3.986, 21.813], [6.89, 9.403, 19.994], [0.322, 7.486, 21.812], [10.5, 9.235, 23.625], [9.352, 7.485, 23.205], [10.05, 4.373, 18.595], [10.128, 0.468, 18.069], [5.859, 2.465, 18.258], [8.928, 5.056, 16.064], [3.393, 2.096, 16.215], [4.1, 3.982, 23.203], [8.102, 0.485, 21.62], [8.216, 9.682, 15.615], [8.058, 2.237, 23.579], [8.103, 7.484, 21.62], [8.317, 3.965, 19.531], [2.199, 1.222, 17.583], [6.689, 2.235, 22.104], [3.94, 8.922, 19.153], [5.82, 0.158, 14.342], [7.188, 0.682, 17.837], [2.851, 0.485, 21.616], [5.574, 0.485, 21.812], [9.354, 0.484, 23.203], [0.323, 0.485, 21.808], [1.437, 5.736, 22.099], [2.738, 7.178, 19.42], [5.248, 2.234, 23.629], [6.69, 9.234, 22.102], [8.473, 0.504, 19.505], [5.576, 7.484, 21.811], [9.352, 3.984, 23.206], [8.057, 9.237, 23.577], [7.975, 7.535, 19.419], [2.849, 3.985, 21.618], [10.499, 5.735, 23.627], [10.186, 4.112, 14.038], [5.468, 1.984, 16.284], [5.428, 7.852, 12.879], [0.031, 3.019, 16.41], [4.842, 10.364, 15.313], [1.377, 5.978, 20.032], [4.536, 0.216, 12.501], [0.517, 5.2, 14.102], [10.323, 8.681, 15.922], [0.721, 8.123, 13.782], [3.605, 0.389, 15.145], [8.026, 6.037, 15.628], [8.277, 2.427, 15.168], [7.274, 3.743, 17.894], [1.701, 2.032, 19.936], [6.735, 5.672, 15.42], [8.963, 8.563, 15.675], [3.289, 4.551, 18.109], [5.806, 5.607, 14.442], [0.761, 5.945, 15.219]]}, "structure_after_r2SCAN": {"cell_angstrom": [10.5, 10.5, 29.0], "elements": "O O O O O O O O O Si O O Si Si O Si Si Si O O O O O O O Si O O O O O Si O O O O O O O O O O Si Si Si O Si O O O Si O O O Si Si O O Si Si Si O Si O Si Si O O Si O Si Si O Hf O O O O O O O Hf Hf O O O Hf Hf O Hf O O O Hf Hf O Hf O O O Hf O O O O O O Hf O O O O Hf O O Hf O Hf Hf O O O O Hf O Hf O O O O O Hf O Hf Hf O Hf Hf O Hf O Hf O O O O O O B O Sm B O Sm O B O O O O B B B O", "tags": "10010001001010111010110111011000110111100011001000000010111011111011000022212112122111212112221111111212121121222111112212211211122222122122212211111111111111111111", "positions_angstrom": [[2.459, 1.325, 12.397], [7.977, 2.748, 6.998], [0.426, 9.484, 7.58], [1.18, 5.864, 12.934], [2.584, 2.646, 5.87], [4.185, 0.449, 6.332], [9.515, 9.741, 5.394], [1.744, 5.708, 10.124], [2.039, 4.202, 7.897], [7.746, 1.691, 8.194], [0.386, 9.886, 12.461], [6.371, 1.012, 7.737], [2.204, 0.33, 9.369], [0.568, 9.525, 5.954], [6.049, 4.801, 13.359], [5.353, 5.191, 9.787], [2.165, 5.436, 11.694], [9.56, 9.828, 8.368], [6.244, 0.509, 11.316], [1.297, 8.131, 5.456], [8.709, 6.385, 10.058], [4.733, 8.8, 10.737], [8.597, 4.931, 5.756], [9.762, 7.553, 12.156], [7.547, 2.215, 9.677], [2.896, 2.739, 12.934], [0.085, 3.268, 6.368], [7.448, 8.46, 11.108], [5.916, 6.543, 10.441], [8.351, 9.051, 7.613], [9.152, 0.88, 8.198], [5.559, 10.349, 6.99], [4.589, 2.602, 12.902], [3.492, 6.332, 11.962], [2.138, 6.81, 7.632], [0.81, 0.6, 10.101], [9.616, 9.226, 9.976], [7.147, 2.83, 12.124], [2.435, 3.876, 11.879], [9.245, 4.48, 8.34], [2.243, 1.184, 8.023], [7.773, 6.522, 7.708], [8.896, 7.761, 10.894], [4.028, 7.182, 13.264], [9.147, 3.828, 6.832], [1.614, 5.299, 5.574], [5.747, 3.597, 12.342], [8.038, 7.598, 5.371], [1.598, 0.23, 5.621], [6.657, 4.666, 8.967], [1.607, 3.85, 6.378], [4.051, 5.562, 8.89], [10.165, 6.702, 6.736], [6.602, 9.758, 5.85], [7.428, 1.537, 11.162], [1.216, 6.734, 6.297], [2.606, 3.137, 14.481], [3.038, 8.407, 13.52], [4.174, 9.532, 9.441], [2.69, 1.112, 6.453], [5.971, 7.879, 11.287], [3.739, 0.553, 10.009], [10.24, 0.016, 11.207], [2.6, 9.231, 9.096], [9.397, 3.601, 15.17], [8.066, 5.465, 8.888], [5.104, 4.108, 10.936], [8.946, 0.93, 11.412], [8.619, 6.443, 6.335], [5.19, 9.317, 8.222], [2.451, 5.576, 8.645], [8.099, 9.102, 6.001], [5.62, 4.112, 21.55], [4.15, 7.612, 22.937], [2.854, 2.365, 23.312], [1.753, 7.715, 17.492], [5.296, 9.362, 23.363], [7.357, 5.847, 19.703], [9.503, 2.365, 19.5], [8.149, 4.113, 21.36], [6.773, 7.957, 17.739], [6.736, 5.862, 21.841], [1.485, 2.365, 21.837], [6.97, 2.358, 19.726], [9.376, 9.284, 19.392], [4.182, 3.562, 17.534], [1.487, 9.364, 21.835], [0.233, 9.122, 17.93], [10.548, 2.362, 23.364], [2.9, 0.542, 19.246], [9.639, 7.274, 17.933], [2.855, 9.367, 23.31], [2.853, 5.868, 23.311], [4.15, 0.612, 22.94], [0.503, 2.539, 18.109], [3.763, 5.782, 18.345], [0.644, 5.922, 17.508], [5.095, 9.712, 16.23], [2.014, 4.298, 17.516], [4.432, 6.172, 14.466], [5.714, 9.573, 18.101], [2.9, 7.614, 21.353], [1.603, 9.418, 19.519], [5.294, 5.861, 23.362], [8.674, 7.358, 15.103], [8.104, 5.865, 23.316], [4.73, 0.99, 18.666], [7.22, 0.936, 15.47], [0.37, 4.114, 21.551], [6.948, 9.532, 19.744], [0.371, 7.614, 21.55], [10.548, 9.364, 23.363], [9.4, 7.613, 22.943], [10.035, 4.505, 18.378], [10.151, 0.599, 17.876], [5.907, 2.548, 17.974], [8.726, 5.038, 15.637], [3.39, 2.176, 16.012], [4.148, 4.111, 22.941], [8.15, 0.614, 21.358], [8.138, 9.699, 15.418], [8.106, 2.365, 23.317], [8.151, 7.612, 21.358], [8.302, 4.081, 19.269], [2.227, 1.278, 17.358], [6.737, 2.364, 21.842], [4.06, 9.053, 19.018], [5.824, 0.133, 14.192], [7.209, 0.768, 17.565], [2.899, 0.614, 21.354], [5.622, 0.614, 21.55], [9.402, 0.612, 22.941], [0.371, 0.614, 21.546], [1.485, 5.865, 21.837], [2.884, 7.388, 19.164], [5.296, 2.362, 23.367], [6.738, 9.363, 21.84], [8.516, 0.635, 19.269], [5.624, 7.612, 21.549], [9.4, 4.113, 22.944], [8.105, 9.366, 23.315], [8.04, 7.674, 19.172], [2.897, 4.114, 21.356], [10.547, 5.864, 23.365], [10.327, 4.141, 13.901], [5.481, 2.014, 16.014], [5.514, 7.779, 12.822], [-0.101, 2.992, 16.246], [4.814, 10.413, 15.143], [1.361, 6.174, 19.552], [4.302, 0.119, 12.474], [0.62, 5.23, 14.116], [10.301, 8.893, 15.818], [0.746, 8.126, 13.8], [3.602, 0.495, 14.866], [8.021, 6.157, 15.322], [8.303, 2.445, 14.819], [7.3, 3.833, 17.608], [1.761, 2.16, 19.697], [6.658, 6.114, 15.21], [8.963, 8.654, 15.505], [3.32, 4.6, 17.863], [5.724, 5.671, 14.37], [0.822, 5.942, 15.254]]}, "notes_on_the_results": {"known_limit": "Where our DFT code holds a lanthanide's 4f shell in the core, it uses pslibrary's PAW files with an added f projector. That projector was set by agreement with VASP, so a repeat in VASP isn't wholly independent. "}, "run_times": ["melt and quench of 2 cells with the learned potential PET-MAD, 64 runs (164 atoms): 2,184 to 7,458 s each on 4 vCPUs (AMD EPYC, Intel Xeon).", "r²SCAN relaxation in our DFT code, 128 runs (164 atoms): 127 to 865 s each on 16 vCPUs (AMD EPYC, Intel Xeon).", "HSE06 single point in our DFT code, 4 runs (164 atoms): 640 to 742 s each on 16 vCPUs (AMD EPYC, Intel Xeon)."]}